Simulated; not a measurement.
{"formula": "Cs6SrCl8", "space_group": "R-3", "property": "band gap", "method": {"name": "HSE06, without phonons or spin–orbit coupling, but for the values that name the coupling", "program": "dft"}, "notes": ["Coordinates of k are in the reciprocal axes of the conventional cell."], "structure": {"cell": {"a": 9.925, "c": 19.985}, "sites": [["Cs", "18f", 0.0171, 0.4102, 0.9167], ["Sr", "3a", 0, 0, 0], ["Cl", "6c", 0, 0, 0.3438], ["Cl", "18f", 0.008, 0.2455, 0.0806]], "relaxed_in": "r²SCAN+rVV10", "starting_structure": "a calculated one from the Alexandria database"}, "values": {"band_gap_eV": 6.11, "gap_type": "indirect", "valence_top_at": "zone-boundary point k = (0, 0, 1.5)", "conduction_bottom_at": "Γ", "least_direct_gap_eV": 6.15, "least_direct_gap_at": "Γ", "band_gap_with_spin_orbit_eV": 6.05}, "ground_state": {"method": "r²SCAN+rVV10", "program": "dft", "energy_above_hull_meV_per_atom": 37, "band_gap_eV": 5.29, "magnetic_order": "none"}, "notes_on_the_results": {"notes": ["The gap with spin–orbit coupling is HSE06's, less the 0.06 eV that the coupling takes from the gap in r²SCAN on this structure."], "on_the_method": {"known_error": "In our tests on 19 halides to which it gave over 6 eV, HSE06 was 2 eV narrower than the measured gap on average."}}, "run_times": {"this_property": ["HSE06 single point with band energies (15 atoms, 16 k-points, bands at 2 k-points): 30 s on 16 vCPUs (Intel Xeon).", "r²SCAN single point, 2 runs (15 atoms): 19 s (3×3×3 k-mesh) and 27 s (80 k-points) on 4 vCPUs (Intel Xeon).", "r²SCAN single point with band energies (15 atoms, 3×3×3 k-mesh, bands at 43 k-points): 18 s on 16 vCPUs (Intel Xeon).", "r²SCAN single point with band energies (15 atoms, 3×3×3 k-mesh, bands at 13 k-points): 25 s on 4 vCPUs (Intel Xeon).", "r²SCAN+SOC single point with band energies (15 atoms, 3×3×3 k-mesh, with a search for the band edges over many further k-points): 19 s on 16 vCPUs (Intel Xeon).", "Together these used 23 vCPU-minutes.", "Of these, the runs added for a study of the band edges with spin–orbit coupling (methods run: r²SCAN, r²SCAN+SOC) used 15 vCPU-minutes.", "A calculation may also rest on runs that weren't added for it."]}}